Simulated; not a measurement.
{"formula": "Tl3PuBr2Cl6", "space_group": "C2/m", "property": "magnetic ground state among collinear orders", "method": {"name": "r²SCAN+rVV10", "program": "dft", "known_error": "On compounds of Ce, Yb and the actinides in our tests, it told rightly whether a magnet has a net moment or is an antiferromagnet in 29 of 41, and gave moments to 30 of 43 that have no magnetic order."}, "notes": ["The moments are spins alone, and a site's is that within a sphere whose radius is about 0.4 of its atom's shortest bond.", "A label such as Tl1 counts that element's sites, in the structure's order.", "The values with spin–orbit coupling rest on a further run, with no atom moved and the spins started along c. All the others leave it out. A small change in an actinide's spin doesn't show that the coupling matters little.", "The polarisation is averaged over about 0.1 eV.", "A partly filled 5f shell has several states in r²SCAN, and a calculation can end in one that is up to 0.1 eV per atom above the lowest, with another gap and another ranking of the magnetic orders.", "The moments on plutonium are the spins alone, without the orbital moment, which opposes the spin and is usually as large or larger. The real moments on plutonium, and their order, may be quite different, or they may vanish. With five 5f electrons plutonium's real moment is about 1 μB at most, and with six it is zero, so a larger spin here doesn't mean a larger real moment.", "r²SCAN+rVV10 can give a metal moments that are too large, or that the real one lacks, and can choose the wrong order."], "caution": "Some of these results are doubtful; see the notes after them.", "values": {"magnetic_order": "ferromagnetic", "kind_of_order_is_decided_in_this_method": false, "net_moment_μB_per_formula_unit": 4.57, "magnetisation_T": 0.14, "site_moments_μB": {"Tl1": 0.03, "Pu": 4.2, "Br": 0.04}, "spin_polarisation_at_fermi_level_percent": 63, "with_spin_orbit": {"sizes_of_spin_moments_μB": {"Pu": 3.97}, "net_spin_moment_μB_per_formula_unit": 4.24}, "without_it_on_the_same_k_points": {"sizes_of_spin_moments_μB": {"Pu": 4.2}, "net_spin_moment_μB_per_formula_unit": 4.62}, "list_of_orders_from_another_structure_or_filling": [{"order": "spins opposed in none of the Pu–Pu pairs at 5.97 Å, all at 8.21 Å and half at 8.93 Å", "energy_meV_per_magnetic_atom": -11.9}, {"order": "spins opposed in all of the Pu–Pu pairs at 5.97 Å, all at 8.21 Å and half at 8.93 Å", "energy_meV_per_magnetic_atom": -8.5}, {"order": "spins opposed in all of the Pu–Pu pairs at 5.97 Å, none at 8.21 Å and none at 8.93 Å", "energy_meV_per_magnetic_atom": -4.0}, {"order": "spins opposed in all of the Pu–Pu pairs at 5.97 Å, none at 8.21 Å and all at 8.93 Å", "energy_meV_per_magnetic_atom": -1.7}, {"order": "parallel spins", "energy_meV_per_magnetic_atom": 0}]}, "structure": {"cell": {"a": 15.847, "b": 8.214, "c": 5.975, "beta": 92.71}, "sites": [["Tl", "2a", 0, 0, 0], ["Tl", "4f", 0.25, 0.25, 0.5], ["Pu", "2d", 0, 0.5, 0.5], ["Br", "4i", 0.1512, 0, 0.806], ["Cl", "4i", 0.361, 0, 0.243], ["Cl", "8j", 0.0696, 0.2666, 0.2635]], "relaxed_in": "r²SCAN+rVV10", "starting_structure": "a calculated one from the Alexandria database"}, "ground_state": {"method": "r²SCAN+rVV10", "program": "dft", "energy_above_hull_meV_per_atom": 90}, "notes_on_the_results": {"notes": ["By their coarse meshes of k-points, the list's energies can be several meV off.", "The runs in the list of orders had another structure, spin state or filling of the orbitals than the ground state, so their energies don't measure the coupling of its spins.", "The magnetic order is undecided, since the lowest states are too close to rank with confidence. One of them has opposed spins and no net moment, and the values are for another.", "This is the lowest state found from six collinear starts. The list's distances and energies, per Pu, are from rougher runs with fewer k-points, on the structure to which parallel spins first relaxed. With the two compared states relaxed and with the full k-points, the best other state lies 1.0 meV per Pu higher. The list leaves out further states, from −1.0 up.", "Parallel spins gain 22 meV per Pu by a distortion that changes the crystal's symmetry, to which an opposed order led, and the comparison allows for that. Much of that gain may come from another filling of the f orbitals, and not from the atoms' moves.", "A distortion to a lower symmetry strains the crystal by up to 1.1% and shifts atoms by up to 0.04 Å, which is averaged out in the structure that is given.", "The ground state's Fermi level lies about 0.4 eV above a gap of about 0.5 eV, with 1 electron between them for every 12 atoms. It isn't a half-metal: the minority spin has a gap of 0.86 eV, but the Fermi level lies 0.28 eV above it. r²SCAN puts the filled 5f levels of plutonium too high and the empty ones too low, which can close a gap, and then makes its magnetic order and spin polarisation unreliable. Such salts are usually insulators, so the real crystal may well have a gap."]}}